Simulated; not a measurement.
{"formula": "Ba2Zn2In", "space_group": "Immm", "property": "optical response and colour of a metal", "method": {"name": "r²SCAN", "program": "dft", "known_error": "In our tests on 21 metals, its reflectance near 633 nm missed the measured one by 4 percentage points in the median, but by 19 to 28 in copper, TiN and AuAl₂, and in an earlier test by 38 in VN."}, "notes": ["The spectrum is that of independent particles, without local fields or spin–orbit coupling. The free electrons' damping isn't calculated, but taken as 0.1 eV. The transitions between bands are smeared by 0.1 eV, and their lifetimes, which would smooth peaks and dips, are left out.", "A reflectance is a flat surface's at normal incidence, and the colour is that of its mirror reflection in daylight. They and ε are means over polarisations. The film is free-standing and has that mean ε, and the sunlight is AM1.5G. The sphere is far smaller than the wavelength, and a value for a range is a mean over photon energy. The dip is the lowest clear local minimum from 390 to 750 nm, and its place is only rough.", "The lowest plasmon is taken as the first energy at which ε₁ rises through zero with an ε₂ under 2, or under 5 if that zero is sharp. The strongest peak of energy loss can lie far higher. Over 8 eV ε₁ often grazes zero, so the plasmon can be many eV wide, and another zero could have counted. Its energy hasn't been tested against measurement."], "structure": {"cell": {"a": 4.681, "b": 6.505, "c": 10.41}, "sites": [["Ba", "4i", 0, 0, 0.3182], ["Zn", "4g", 0, 0.2222, 0], ["In", "2b", 0, 0.5, 0.5]], "relaxed_in": "r²SCAN", "starting_structure": "a calculated one from the Alexandria database"}, "values": {"unscreened_plasma_energy_of_free_electrons_eV": 3.48, "least_unscreened_plasma_energy_over_polarisations_eV": 1.91, "polarisation_of_plasmon_and_onset": "along a", "lowest_plasmon_eV": 9.4, "interband_onset_eV": null, "reflectance_percent": {"450 nm": 45, "550 nm": 57, "633 nm": 57, "650 nm": 57}, "permittivity_at_633_nm": {"ε1": -6.0, "ε2": 15}, "dip_in_reflectance": {"wavelength_nm": 450, "reflectance_percent": 45}, "interband_ε2": {"0.5 eV": 27, "0.75 eV": 29, "1 eV": 28, "1.25 eV": 26, "1.5 eV": 25, "2 eV": 14, "3 eV": 9.8, "5 eV": 4.0}, "plasmonic_quality_−ε1/ε2_at_633_nm": 0.41, "colour_CIELAB": {"L*": 79, "a*": 0, "b*": 11, "C*": 11}, "sunlight_absorbed_by_an_opaque_piece_percent": 44, "daylight_through_a_10_nm_film_percent": 39, "width_of_hyperbolic_range_eV": 0.0, "absorption_of_a_small_sphere_in_water_um2_per_um3": {"400 to 700 nm": 22, "700 to 1350 nm": 5.3}, "mean_interband_ε2_from_800_to_2500_nm": 27}, "ground_state": {"method": "r²SCAN", "program": "dft", "energy_above_hull_meV_per_atom": 42, "magnetic_order": "none"}, "notes_on_the_results": {"notes": ["The free electrons' plasma energy is 3.48 eV (4.2 along a, 3.8 along b and 1.9 along c). The plasmon is given for light polarised along a, where the crystal conducts best. That polarisation's ε₁ first rises through zero at 0.70 eV, but with an ε₂ of 37 that is too damped to count as a plasmon. The lowest zero that is sharp, or has little loss, is the plasmon at 9.40 eV.", "Up to 8 eV, the mean ε₂ of the transitions between bands has a local peak of 9.9 at 3.1 eV. For light polarised along a, the ε₂ of the transitions between bands is already over 1 at 0.3 eV, the lowest energy that is looked at, so no onset is given. A clear window, in which it stays under 1 just above the plasmon, is looked for only where the plasmon lies under 5 eV.", "At 633 nm, by axis, ε is −13 + 17i along a, −9.9 + 16i along b and 4.7 + 11i along c. Depending on the polarisation, it reflects 69% along a, 65% along b and 38% along c, a contrast of 31 points.", "The absorption of a small sphere of it in water has no strong, clear peak between 0.5 and 5 eV, but rises to 136 μm² per μm³ by 5 eV. The sphere's plasmon needs ε₁ near −3.5 and a small ε₂.", "From 0.37 eV to 3.60 eV, ε₁ is negative for one polarisation and positive for another, and that is the widest of several such stretches. But to count as hyperbolic it has to be larger in size than ε₂ in both, and no such range is 0.05 eV wide. Within that stretch it comes nearest at 2.68 eV, where ε is −0.61 + 11i along a, −4.6 + 5.4i along b and 5.6 + 8.9i along c."]}, "run_times": {"this_property": ["r²SCAN single point with independent-particle optics (5 atoms, 432 k-points, 83 bands, k·p interpolation between the k-points): 59 s on 4 vCPUs (AMD EPYC)."]}}